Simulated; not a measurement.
{"formula": "Sr2MnN3", "space_group": "P-1", "property": "relaxed structure and formation energy", "method": {"name": "r²SCAN", "program": "dft", "known_error": "On compounds other than oxides and halides in our tests, it missed measured formation enthalpies by 0.06 eV per atom and volumes by 1.6% on average. Its competing phases and elements may have used one too. Put on one zero, their energies agreed within 0.13 meV per atom in nine of ten, but about one magnetic run in fifty ended in another state."}, "notes": ["A learned potential took the relaxation's first steps, and DFT finished it. No distortion of lower symmetry was looked for, except any that an order of spins or orbitals brings, so the crystal may be unstable against one.", "The hull is built from a list of measured and predicted phases of these elements, in the same method. Most of those were relaxed by a learned potential and then loosely by DFT, which in a few left the potential's cell as it was.", "In our tests the cohesive energies of 22 transition metals missed by 0.4 eV per atom on average, and a compound carries its elements' errors in proportion.", "A label such as Sr1 counts that element's sites, in the structure's order.", "The formation energy is relative to fcc Sr (ferromagnetic in r²SCAN, unlike the real metal; the moments lower that metal by about 8 meV per Sr atom), antiferromagnetic δ-Mn (lower in r²SCAN than its usual form) and N₂ molecules.", "r²SCAN can choose the wrong magnetic order, or give one to a crystal that really has none."], "caution": "Some of these results are doubtful; see the notes after them.", "structure": {"cell": {"a": 5.662, "b": 5.952, "c": 6.641, "alpha": 73.13, "beta": 68.42, "gamma": 64.2}, "sites": [["Sr", "2i", 0.0807, 0.1885, 0.1619], ["Sr", "2i", 0.3418, 0.5566, 0.301], ["Mn", "2i", 0.3632, 0.0587, 0.6805], ["N", "2i", 0.1488, 0.3604, 0.7368], ["N", "2i", 0.3054, 0.9285, 0.4904], ["N", "2i", 0.3846, 0.8373, 0.9109]], "relaxed_in": "r²SCAN", "before_relaxation": {"source": "a guess, made by putting other elements into another crystal's structure, and relaxing or resizing it with learned potentials", "space_group": "P-1", "cell": {"a": 5.648, "b": 5.937, "c": 6.633, "alpha": 73.08, "beta": 68.34, "gamma": 64.45}, "sites": [["Sr", "2i", 0.0823, 0.1876, 0.1623], ["Sr", "2i", 0.3416, 0.5593, 0.3025], ["Mn", "2i", 0.363, 0.0583, 0.6799], ["N", "2i", 0.1455, 0.3602, 0.7346], ["N", "2i", 0.3046, 0.9246, 0.4914], ["N", "2i", 0.3886, 0.8354, 0.9096]]}}, "values": {"formation_energy_eV_per_atom": -0.923, "energy_above_hull_meV_per_atom": 0, "cohesive_energy_eV_per_atom": 4.45, "band_gap_eV": 0.58, "gap_is_direct": false, "least_direct_gap_eV": 0.61, "density_g_per_cm3": 4.88, "volume_Å3_per_atom": 15.43, "magnetic_order": "antiferromagnetic", "kind_of_order_is_decided_in_this_method": true, "net_moment_μB_per_formula_unit": 0.0, "dimensions_of_bonding": 3, "is_polar": false, "nearest_neighbours_Å": {"Mn–N": 1.71, "Sr–N": 2.59}, "neighbours": {"Sr1": "7 N at 2.59 to 2.92 Å", "Sr2": "7 N at 2.63 to 3.04 Å", "Mn": "4 N at 1.71 to 1.84 Å and 1 Mn at 2.44 Å [MnN₄ tetrahedron, angles 97 to 119°]", "N1": "1 Mn at 1.73 Å and 5 Sr at 2.59 to 3.04 Å", "N2": "2 Mn at 1.82 and 1.84 Å (83° apart) and 4 Sr at 2.67 to 2.99 Å", "N3": "1 Mn at 1.71 Å and 5 Sr at 2.62 to 2.92 Å"}, "shortest_distances_of_other_pairs_Å": {"Sr–Mn": 3.16, "Sr–Sr": 3.37}, "lowest_mixture_of_other_formulas": [{"formula": "Sr8Mn3N9", "space_group": "P2_1/c", "share_of_atoms": 0.476, "formation_energy_eV_per_atom": -0.891, "structure_is_from": "the Materials Project"}, {"formula": "SrMnN2", "space_group": "P2_1/c", "share_of_atoms": 0.381, "formation_energy_eV_per_atom": -0.807, "structure_is_from": "the Materials Project"}, {"formula": "SrN2", "space_group": "I4/mmm", "share_of_atoms": 0.143, "formation_energy_eV_per_atom": -0.654, "structure_is_from": "the Materials Project"}], "energy_above_that_mixture_meV_per_atom": -98}, "notes_on_the_results": {"notes": ["Through its 7 N, Sr1 shares a face with 1 Sr, edges with 9 Sr and 3 Mn, and corners with 5 Sr and 3 Mn. Through its 7 N, Sr2 shares faces with 2 Sr, edges with 7 Sr and 3 Mn, and corners with 5 Sr and 3 Mn. Through its 4 N, Mn shares edges with 6 Sr and 1 Mn, and corners with 6 Sr.", "Another structure of this formula, one built by analogy with a form of Sr₂VN₃, in space group Cmce, lies 9 meV per atom above the crystal.", "The relaxed crystal is itself among the listed phases, one built by analogy with a form of Sr₂CrN₃.", "The band gap is indirect, from the zone-boundary point k = (0, 0.5, 0) to the zone-boundary point k = (0, 0.5, 0.5). The least direct gap lies at a point near k = (0.02, 0.51, 0.08). Here k is in the reciprocal axes of the conventional cell.", "Without a U, the gap in r²SCAN of a compound with moments on an open d shell can be several times too narrow."]}, "run_times": {"relaxation_and_ground_state": ["The learned potential PET-OMat, first guess at the structure, which DFT may not use (12 atoms): 10 s on 4 vCPUs (AMD EPYC).", "r²SCAN single point (12 atoms, 48 k-points, spin-polarised): 18 s on 4 vCPUs (AMD EPYC).", "r²SCAN single point, 32 runs: from 10 s (12 atoms, 294 k-points, light settings) to 30 s (12 atoms, 504 k-points, spin-polarised) on 16 vCPUs, summing to 11 min.", "r²SCAN relaxation, 6 runs (spin-polarised): from 14 s (12 atoms, 210 k-points, 2 steps) to 36 s (12 atoms, 210 k-points, 6 steps) on 16 vCPUs (AMD EPYC), summing to 2.7 min.", "r²SCAN single point with band energies, 3 runs (12 atoms, 224 k-points, spin-polarised): from 32 s (bands at 60 k-points) to 46 s (bands at 365 k-points) on 16 vCPUs (AMD EPYC), summing to 1.9 min.", "Together these used 4.1 vCPU-hours."]}}